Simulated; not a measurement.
{"material": "amorphous Ta₅₈Hf₂₆Zn₉Nb₇ oxide", "family": "optical oxide films and glasses", "design": {"base": "Ta", "second": "Hf", "second_percent": 26, "third": "Zn", "third_percent": 9, "fourth": "Nb", "fourth_percent": 7}, "nominal_atomic_percent": {"Hf": 8.04, "Nb": 2.16, "O": 69.09, "Ta": 17.93, "Zn": 2.78}, "method": "One cell of this glass, which learned potentials quenched from the melt and DFT then relaxed. One cell's values scatter about the glass's. Springs kept the hot anions from pairing. So fast a quench leaves more disorder than a real glass has, and the composition may really crystallise or unmix. VASP then calculated the cells in r²SCAN+rVV10 at one k-point, without spin. A cell counts as relaxed if no force is over 0.15 eV/Å. A learned potential proposes how the ions follow a strain or a field, and directions in which it slides are pinned. That can leave one cell's modulus a fifth too high. The moduli are Voigt's averages, an upper bound. Neighbours are counted within 1.32 times the cation's usual distance to its three nearest anions, and their means are over the cations. The mean bond length averages each kind of bond's median. The formation energy is from the elements' crystals and molecules, whose runs had their own cutoff and k-meshes, with no correction. The electrons' responses are plain r²SCAN's. The spectrum is of independent electrons on a finer mesh, with the empty bands raised by HSE06's shift. Tauc's line is fitted where α is 30,000 to 200,000 per cm, and no gap is given where it ends well below the cells' lowest transitions. The index is at 633 nm, from ε∞ in a finite field, with that spectrum's dispersion.", "check_against_measurements": {"summary": "Against measurements on dense films and bulk glasses of oxides and oxynitrides, this method's mean error, and its root-mean-square error in a change, were: density 1% low and 5% (45 cases); Young's modulus 18% low and 21% (29 cases); index 1% high and 3% (34 cases); dielectric constant κ 3% low and 37% (76 cases); Tauc gap 13% low and 23% (31 cases, and 1 with no value). Over amorphous materials of all sorts, they were 1% high and 2% for 50 bond lengths, and 1% high and 13% for 53 coordination numbers. No formation energy or thermal conductivity was compared.", "properties": {"density": {"bar": "met", "least_change_taken_as_resolved": "12%"}, "Young's modulus": {"bar": "missed, with an error in a change of 21% (23% among films), against a bar of 11% and 64% for predicting no change", "least_change_taken_as_resolved": "26%"}, "refractive index": {"bar": "missed, with an error in a change of 4.1% among films, against a bar of 3.5% and 19% for predicting no change", "least_change_taken_as_resolved": "7%"}, "dielectric constant κ": {"bar": "missed, with an error in a change of 37% (45% among films), against a bar of 15% and 90% for predicting no change", "least_change_taken_as_resolved": "57%"}, "Tauc gap": {"bar": "missed, with an error in a change of 23%, against a bar of 9% and 39% for predicting no change", "least_change_taken_as_resolved": "26%"}, "mean bond length": {"bar": "missed, with an error in a change of 2.7% among films, against a bar of 2% and 22% for predicting no change", "least_change_taken_as_resolved": "4%"}, "mean coordination number": {"bar": "missed, with an error in a change of 13% (15% among films), against a bar of 10% and 69% for predicting no change", "least_change_taken_as_resolved": "17%"}}}, "atoms_in_the_cell": {"Hf": 8, "Nb": 2, "O": 69, "Ta": 18, "Zn": 3}, "density_g_per_cm3": 7.351, "youngs_modulus_gpa": 95.044, "mean_coordination": 5.581, "mean_bond_length_angstrom": 1.995, "formation_energy_ev_per_atom": -3.076, "bulk_modulus_gpa": 82.662, "shear_modulus_gpa": 36.322, "failures": [], "structure_from_the_learned_potential": {"cubic_cell_side_angstrom": 11.185, "positions_angstrom": {"Hf": [[0.605, 9.683, 7.305], [2.349, 0.362, 2.773], [4.32, 8.836, 2.947], [7.29, 2.449, 5.603], [8.638, 5.686, 11.168], [1.698, 7.562, 1.328], [2.078, 4.805, 6.734], [3.996, 9.702, 6.118]], "Nb": [[0.205, 4.306, 0.853], [5.407, 1.869, 9.782]], "O": [[4.77, 8.111, 4.822], [0.375, 8.227, 5.914], [3.032, 9.832, 1.613], [10.176, 2.964, 0.042], [3.811, 4.473, 1.501], [0.562, 7.432, 2.983], [4.111, 5.316, 5.929], [5.196, 11.181, 10.976], [8.56, 7.684, 0.179], [7.478, 9.819, 1.186], [4.181, 5.902, 9.611], [3.535, 1.897, 3.632], [9.172, 0.159, 8.551], [1.739, 3.239, 5.181], [2.16, 6.412, 8.054], [3.535, 1.77, 9.643], [1.43, 5.808, 0.445], [7.311, 9.7, 9.646], [6.912, 6.169, 5.058], [5.469, 2.569, 0.417], [1.042, 0.477, 1.062], [1.682, 5.955, 5.181], [0.273, 4.423, 7.515], [0.659, 0.534, 7.346], [5.999, 3.111, 2.997], [0.405, 1.115, 9.883], [5.552, 3.548, 8.918], [0.342, 8.986, 0.827], [3.229, 1.477, 1.224], [8.005, 8.992, 7.024], [8.621, 9.803, 3.784], [7.985, 3.909, 4.252], [7.949, 0.829, 6.588], [10.119, 5.494, 1.386], [4.518, 7.85, 7.272], [3.144, 3.182, 7.25], [6.552, 6.5, 10.714], [3.119, 10.072, 4.141], [3.289, 7.267, 2.398], [2.616, 8.096, 10.571], [9.352, 6.063, 7.089], [5.254, 8.646, 1.027], [5.988, 0.673, 8.549], [5.753, 10.331, 3.282], [7.629, 1.314, 3.99], [7.917, 4.746, 9.432], [6.313, 6.139, 7.624], [0.933, 3.719, 2.44], [5.754, 10.265, 6.639], [3.299, 0.459, 6.244], [4.897, 8.698, 9.712], [9.783, 2.783, 2.838], [1.733, 3.418, 10.845], [10.255, 5.324, 9.911], [10.149, 10.406, 6.163], [9.802, 2.574, 8.365], [2.581, 9.237, 7.637], [8.249, 3.94, 6.728], [7.771, 1.206, 1.582], [9.35, 7.126, 4.72], [10.117, 2.228, 5.512], [5.348, 2.487, 5.758], [7.66, 1.812, 10.182], [2.388, 10.68, 10.34], [9.68, 11.118, 11.087], [10.485, 4.904, 4.652], [7.797, 4.284, 1.2], [0.091, 9.427, 9.173], [0.809, 1.155, 3.742]], "Ta": [[3.49, 2.189, 5.713], [8.66, 5.391, 5.359], [5.321, 6.63, 5.966], [4.463, 2.87, 1.991], [7.327, 10.503, 7.765], [9.752, 4.605, 8.22], [0.225, 10.359, 10.836], [10.075, 0.949, 6.939], [7.472, 10.862, 2.918], [6.897, 8.49, 11.05], [7.924, 2.928, 2.462], [0.152, 6.837, 4.651], [2.029, 1.553, 10.788], [3.966, 9.779, 11.016], [9.517, 1.604, 10.05], [6.073, 5.334, 9.217], [0.11, 2.867, 4.089], [3.305, 7.624, 8.822]], "Zn": [[7.292, 0.133, 11.126], [9.023, 8.932, 5.416], [3.097, 4.99, 10.978]]}}, "structure_relaxed_by_dft": {"cubic_cell_side_angstrom": 11.171, "positions_angstrom": {"Hf": [[0.608, 9.691, 7.306], [2.33, 0.357, 2.777], [4.317, 8.824, 2.932], [7.31, 2.452, 5.607], [8.637, 5.694, 11.157], [1.706, 7.558, 1.322], [2.082, 4.778, 6.724], [3.989, 9.673, 6.096]], "Nb": [[0.203, 4.301, 0.866], [5.386, 1.854, 9.765]], "O": [[4.756, 8.091, 4.798], [0.395, 8.229, 5.906], [3.018, 9.811, 1.605], [10.155, 2.972, 0.039], [3.799, 4.47, 1.489], [0.58, 7.425, 2.981], [4.117, 5.256, 5.876], [5.191, 11.159, 10.941], [8.572, 7.686, 0.181], [7.466, 9.804, 1.197], [4.18, 5.91, 9.587], [3.536, 1.879, 3.634], [9.156, 0.171, 8.55], [1.747, 3.234, 5.174], [2.149, 6.38, 8.04], [3.517, 1.746, 9.626], [1.424, 5.805, 0.447], [7.304, 9.684, 9.619], [6.91, 6.175, 5.032], [5.45, 2.526, 0.428], [1.026, 0.463, 1.07], [1.703, 5.939, 5.164], [0.274, 4.407, 7.491], [0.68, 0.551, 7.347], [5.988, 3.13, 3.001], [0.376, 1.105, 9.883], [5.532, 3.555, 8.936], [0.323, 8.965, 0.837], [3.198, 1.477, 1.233], [8.005, 8.965, 7.022], [8.624, 9.797, 3.791], [7.987, 3.907, 4.255], [7.961, 0.819, 6.572], [10.109, 5.499, 1.401], [4.492, 7.818, 7.237], [3.146, 3.162, 7.263], [6.55, 6.506, 10.699], [3.101, 10.044, 4.131], [3.3, 7.246, 2.382], [2.617, 8.087, 10.559], [9.352, 6.072, 7.087], [5.243, 8.637, 1.01], [5.99, 0.688, 8.511], [5.738, 10.328, 3.279], [7.627, 1.323, 3.99], [7.92, 4.752, 9.414], [6.302, 6.134, 7.601], [0.961, 3.721, 2.452], [5.747, 10.224, 6.633], [3.307, 0.446, 6.23], [4.877, 8.694, 9.667], [9.778, 2.815, 2.821], [1.711, 3.414, 10.823], [10.26, 5.33, 9.91], [10.146, 10.397, 6.174], [9.792, 2.574, 8.364], [2.582, 9.233, 7.631], [8.249, 3.944, 6.735], [7.768, 1.21, 1.584], [9.353, 7.12, 4.713], [10.09, 2.237, 5.504], [5.365, 2.465, 5.766], [7.622, 1.814, 10.171], [2.362, 10.663, 10.326], [9.64, 11.097, 11.086], [10.483, 4.896, 4.653], [7.785, 4.294, 1.195], [0.076, 9.405, 9.162], [0.795, 1.155, 3.742]], "Ta": [[3.504, 2.18, 5.709], [8.658, 5.395, 5.359], [5.307, 6.598, 5.937], [4.445, 2.871, 1.997], [7.32, 10.484, 7.749], [9.741, 4.605, 8.221], [0.203, 10.337, 10.83], [10.071, 0.968, 6.941], [7.467, 10.852, 2.925], [6.902, 8.485, 11.038], [7.902, 2.933, 2.461], [0.175, 6.832, 4.649], [2.013, 1.543, 10.78], [3.947, 9.755, 10.989], [9.486, 1.599, 10.051], [6.067, 5.338, 9.206], [0.111, 2.881, 4.081], [3.285, 7.619, 8.787]], "Zn": [[7.263, 0.136, 11.125], [9.03, 8.918, 5.415], [3.086, 4.99, 10.943]]}}, "run_times": ["melt and quench on the learned potential PET-MAD-S 1.6 (with VASP's single points, to correct its pressure), 6 runs (98 to 100 atoms): 7,587 to 12,648 s each on 4 vCPUs (AMD EPYC).", "r²SCAN+rVV10 relaxation in VASP, 6 runs (98 to 100 atoms): 897 to 3,237 s each on 16 vCPUs (AMD EPYC, Intel Xeon).", "r²SCAN response to a field in VASP, 4 runs (98 to 100 atoms): 2,519 to 3,746 s each on 16 vCPUs (AMD EPYC).", "r²SCAN+rVV10 force constants in VASP, 4 runs (98 to 100 atoms): 1,036 to 2,189 s each on 16 vCPUs (AMD EPYC, Intel Xeon).", "r²SCAN+rVV10 elastic constants in VASP, 6 runs (98 to 100 atoms): 2,197 to 3,502 s each on 16 vCPUs (AMD EPYC).", "HSE06 levels in VASP, 4 runs (98 to 100 atoms): 301 to 469 s each on 16 vCPUs (AMD EPYC, Intel Xeon).", "r²SCAN optical spectrum in VASP, 4 runs (98 to 100 atoms): 1,071 to 1,547 s each on 16 vCPUs (AMD EPYC, Intel Xeon)."]}